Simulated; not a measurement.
{"film": "amorphous In–Zn oxide (In:Zn = 1:5)", "defect": "an oxygen vacancy", "method": "Plane-wave PAW DFT in VASP 6.6.1, with the potentials In_d, Ga_d_GW, Zn, O and H, at 450 eV, in a periodic amorphous cell of about 72 metal atoms, made self-consistent at the one k-point (¼, ¼, ¼). Each run begins with a rough one in PBEsol, which in a charged cell gives a BRMIX warning, as it starts from neutral atoms. Every run is a single point at a structure that r²SCAN relaxed in our DFT code, in a cell that a learned potential had quenched. A defect's structure is a minimum from a search about one site. It needn't be the lowest there, nor its charge the stable one. The cell has one defect for about 100 O, and a uniform background cancels any charge. Its O are matched to the perfect film's by the least movement, which also names any vacant site, and a distance from the defect is from the nearest of that site and its H. r²SCAN and LAK are meta-GGAs, and HSE06 is a screened hybrid. A hyperfine coupling, as ESR or ENDOR sees it, is between the cell's one unpaired electron and a nucleus, with the atoms at rest, scalar relativity and no spin–orbit coupling. It has an isotropic (Fermi contact) part and a dipolar one, and its principal values include both. The core's polarisation is included for O, and left out for the metals. The nuclear g-factors are 5.586 for ¹H, −0.758 for ¹⁷O, 1.231 for ¹¹⁵In, 1.344 for ⁶⁹Ga and 0.350 for ⁶⁷Zn, from PySCF's table. An atom's spin is that within its own sphere, so the atoms' spins add up to less than one, and H's small sphere holds only about 37% of a neutral H atom's. The spread is the share of the atoms over which the spin lies, by the participation ratio of their spins' sizes. The pattern's standard deviation is that in field of all the ESR lines together, resolved splittings included, from the couplings of all the cell's In, Ga and H, taken as those isotopes, over all directions, at a g of 2 and in a much greater field. It isn't one line's width, and where one nucleus gives most of it, ESR may see separate lines. In, Ga and Zn count as bonded to O within 2.65, 2.35 and 2.5 Å, and to H within 2.45, 2.2 and 2.25, and H to O within 1.3.", "film's_making": "The film is modelled by 6 cubic, periodic and stoichiometric cells of 150 atoms, with no surface and no hydrogen of their own. A learned potential cooled each from a melt, at 30 K/ps from 1,900 to 700 K, at no pressure. Most compositions were cooled more slowly, but those like this one then tend to crystallise. 2 more of this film's cells were dropped for beginning to crystallise. r²SCAN relaxed the cells to zero pressure, though a cube keeps a shear stress of about 1 GPa, and aged them: it put a vacancy (neutral, and +2) or a proton at each O, or a hydride beside each metal atom, relaxed, undid that and relaxed again, and kept any form that was over 0.04 eV lower with no O–O or metal–metal bond. A wider search can still find lower ones. A sputtered or ALD film isn't made so, and its structure may differ.", "known_errors": "Such a form is almost never the stable one, and many sites have none. Of about 2,100, 99% lay over the mean of the two neighbouring charges in HSE06, and a neutral H atom by 1.7 to 3.2 eV. In eight small radicals in r²SCAN, each element's largest principal values were on average within 3% of those of PySCF with all electrons. In another, whose spin lies in a p orbital of O, r²SCAN's isotropic part there was 50% too large, and HSE06's 4%. At a Zn with spin in its d shell, the core's term that is left out can exceed the isotropic coupling. In six defects' cells in r²SCAN, four k-points moved the largest isotropic coupling by at most 3%, though in three the gap closed, so a larger cell, which wasn't tried, might not hold the electron so. LAK's and HSE06's values are at r²SCAN's structure, and would differ at their own. No second code has repeated a film.", "lab_check": "Against the largest principal values at ten nuclei, of interstitial Zn in ZnSe, H in CaF₂, muonium in MgO and the radicals ZnH, GaO and InO, HSE06's median miss was 5%, with eight within 30%, which passes our bars of 15% and three quarters. r²SCAN's was 5%, and LAK's 6%. But the only Ga and In among them, in GaO and InO, were 46 and 68% too small in HSE06, 30 and 44% in r²SCAN, and 10 and 12% in LAK. We found no measured coupling of a vacancy, or in a film.", "series": "Hyperfine couplings: oxygen vacancies in amorphous In–Zn oxide (In:Zn = 1:5)", "cell": {"name": "cell 1, site 141, from a later search", "atoms_with_no_defect": "In12 Zn60 O78", "side_Å": 12.31, "film's_density_g/cm³": 5.92}, "charge": "+1", "metals_about_the_vacant_site_in_the_perfect_film": "In3", "atoms_within_4_Å_of_the_defect_or_described_below,_by_their_numbers_in_this_cell,_xyz_in_Å": "the vacant site: 0.00 0.00 0.00; In 2: -1.50 -0.85 0.89; In 7: 1.73 -0.95 0.90; O 77: 2.32 0.89 0.11; O 115: -2.16 -0.74 -1.11; In 10: 1.09 2.52 0.83; O 140: -0.53 -1.07 2.83; Zn 21: 2.15 1.29 -1.80; O 112: 2.21 -2.08 -0.80; O 110: -2.88 0.85 1.02; Zn 19: -1.12 -0.22 -2.97; O 72: 1.17 1.46 2.64; Zn 25: -2.83 1.27 -0.98; O 102: 1.45 3.01 -1.14; O 91: 1.83 -0.07 -3.08; O 132: -0.66 -2.10 -2.95; O 127: -0.76 3.35 1.37; O 123: 1.66 -2.83 1.75; In 6: 1.52 -2.27 -2.74; Zn 18: -0.01 0.49 3.85; O 133: -2.45 -2.57 1.72; O 96: -2.17 1.37 -3.00; In 5: -2.79 -2.54 -2.11; In 11: -4.05 0.93 -3.86", "about_this_form": ["In r²SCAN this form's highest filled level lies over the conduction edge or within 0.6 eV of it, so in a larger cell the band may take its electrons."], "electrons": "one more than O²⁻, OH⁻, H⁻ and H₂ need", "energy_over_the_mean_of_the_two_neighbouring_charges'_forms_in_HSE06_in_dft,_which_is_positive_if_this_form_is_never_the_stable_one_eV": 0.5, "spin's_spread": {"r²SCAN": 0.077, "LAK": 0.071, "HSE06": 0.059}, "atom_with_the_most_spin_in_its_sphere": {"r²SCAN": "In 2", "LAK": "In 2", "HSE06": "In 2"}, "nuclei,_which_are_any_H_and_the_atoms_with_the_most_spin_or_contact_density": [{"nucleus": "¹¹⁵In of atom 2", "neighbours": "O at 2.11, 2.13, 2.19 and 2.19 Å; nearest metal Zn at 3.05 Å", "from_the_defect_Å": 1.94, "in_the_perfect_film": "O at 2.08, 2.16, 2.17, 2.20 and 2.22 Å; nearest metal Zn at 2.84 Å", "moved_from_there_Å": 0.13, "spin_in_s,_p_and_d": {"r²SCAN": "0.059 0.042 0.012", "LAK": "0.063 0.048 0.010", "HSE06": "0.072 0.044 0.013"}, "isotropic_coupling_MHz": {"r²SCAN": 1814, "LAK": 1818, "HSE06": 2015}, "principal_values_MHz": {"r²SCAN": [1763, 1770, 1910], "LAK": [1760, 1768, 1928], "HSE06": [1958, 1965, 2123]}}, {"nucleus": "¹⁷O of atom 140", "neighbours_(and_how_many_O_each_metal_has)": "Zn at 1.93 Å (4 O), Zn at 2.01 Å (4 O), Zn at 2.10 Å (4 O), In at 2.19 Å (4 O)", "from_the_defect_Å": 3.07, "in_the_perfect_film": "Zn at 1.91 Å (4 O), Zn at 1.98 Å (4 O), Zn at 2.12 Å (4 O), In at 2.16 Å (5 O)", "moved_from_there_Å": 0.15, "spin_in_s,_p_and_d": {"r²SCAN": "0.010 0.081 0.000", "LAK": "0.010 0.085 0.000", "HSE06": "0.011 0.084 0.000"}, "isotropic_coupling_MHz": {"r²SCAN": -86, "LAK": -91, "HSE06": -97}, "principal_values_MHz": {"r²SCAN": [-70, -71, -117], "LAK": [-75, -75, -121], "HSE06": [-79, -80, -131]}}, {"nucleus": "¹¹⁵In of atom 7", "neighbours": "O at 2.07, 2.08, 2.10 and 2.26 Å; nearest metal Zn at 2.98 Å", "from_the_defect_Å": 2.16, "in_the_perfect_film": "O at 2.08, 2.09, 2.17, 2.18 and 2.25 Å; nearest metal Zn at 2.92 Å", "moved_from_there_Å": 0.32, "spin_in_s,_p_and_d": {"r²SCAN": "0.033 0.037 0.012", "LAK": "0.034 0.042 0.011", "HSE06": "0.041 0.041 0.013"}, "isotropic_coupling_MHz": {"r²SCAN": 986, "LAK": 999, "HSE06": 1116}, "principal_values_MHz": {"r²SCAN": [940, 946, 1073], "LAK": [947, 952, 1098], "HSE06": [1063, 1068, 1216]}}, {"nucleus": "¹⁷O of atom 115", "neighbours_(and_how_many_O_each_metal_has)": "In at 2.11 Å (4 O), Zn at 2.12 Å (5 O), In at 2.16 Å (6 O), Zn at 2.19 Å (4 O)", "from_the_defect_Å": 2.54, "in_the_perfect_film": "Zn at 2.08 Å (4 O), In at 2.10 Å (5 O), In at 2.20 Å (5 O), Zn at 2.21 Å (5 O)", "moved_from_there_Å": 1.26, "spin_in_s,_p_and_d": {"r²SCAN": "0.006 0.058 0.000", "LAK": "0.006 0.065 0.000", "HSE06": "0.006 0.059 0.000"}, "isotropic_coupling_MHz": {"r²SCAN": -52.0, "LAK": -54.5, "HSE06": -54.3}, "principal_values_MHz": {"r²SCAN": [-40.7, -41.2, -74.0], "LAK": [-42.8, -43.7, -76.9], "HSE06": [-42.5, -42.9, -77.4]}}, {"nucleus": "¹¹⁵In of atom 5", "neighbours": "O at 2.11, 2.16, 2.17, 2.34, 2.35 and 2.43 Å; nearest metal Zn at 2.99 Å", "from_the_defect_Å": 4.33, "in_the_perfect_film": "O at 2.10, 2.11, 2.16, 2.16 and 2.35 Å; nearest metal Zn at 3.16 Å", "moved_from_there_Å": 0.21, "spin_in_s,_p_and_d": {"r²SCAN": "0.003 0.001 0.000", "LAK": "0.003 0.001 0.000", "HSE06": "0.003 0.001 0.000"}, "isotropic_coupling_MHz": {"r²SCAN": 102, "LAK": 78, "HSE06": 94}, "principal_values_MHz": {"r²SCAN": [100, 101, 106], "LAK": [76, 76, 81], "HSE06": [92, 92, 98]}}, {"nucleus": "¹¹⁵In of atom 11", "neighbours": "O at 2.11, 2.12, 2.17, 2.20 and 2.26 Å; nearest metal In at 3.10 Å", "from_the_defect_Å": 5.67, "in_the_perfect_film": "O at 2.14, 2.18, 2.20, 2.21, 2.23 and 2.47 Å; nearest metal In at 3.12 Å", "moved_from_there_Å": 0.09, "spin_in_s,_p_and_d": {"r²SCAN": "0.001 0.000 0.000", "LAK": "0.001 0.000 0.000", "HSE06": "0.001 0.000 0.000"}, "isotropic_coupling_MHz": {"r²SCAN": 35.3, "LAK": 23.6, "HSE06": 21.9}, "principal_values_MHz": {"r²SCAN": [35.2, 35.2, 35.5], "LAK": [23.5, 23.5, 23.8], "HSE06": [21.8, 21.8, 22.1]}}], "ESR_pattern's_standard_deviation_mT": {"whole": {"r²SCAN": 212.5, "LAK": 213.3, "HSE06": 236.8}, "without_the_nucleus_that_adds_most": {"r²SCAN": 102.2, "LAK": 103.1, "HSE06": 115.2}}, "run_times": ["r²SCAN single point with spin, and hyperfine couplings, in VASP (149 atoms): 1,540 s on 16 vCPUs (Intel Xeon).", "LAK single point with spin, and hyperfine couplings, in VASP (149 atoms): 1,316 s on 16 vCPUs (Intel Xeon).", "HSE06 single point with spin, and hyperfine couplings, in VASP (149 atoms): 2,938 s on 32 vCPUs (AMD EPYC)."]}